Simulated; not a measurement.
{"formula": "MgAlCrS4", "space_group": "Imma", "property": "refractive index and optical absorption", "method": {"name": "r²SCAN by independent particles, moved to HSE06's gap, without excitons, local fields, phonons or spin–orbit coupling", "program": "dft", "known_error": "We have no test on magnets, and in our tests on 54 other crystals with direct gaps over 1.2 eV, it missed the refractive index measured below the gap by 3% on average."}, "notes": ["In a magnet one shift for all transitions is crude, and those within an ion's own shell, which colour many such crystals, are missing.", "HSE06 can open a false gap in a magnetic chalcogenide, pnictide or intermetallic compound of V, Cr, Fe, Co or Ni that is really a metal, or make a real gap far too wide: in one of our tests three times the measured one.", "The onsets share the error of HSE06's gap. In our tests on 44 magnetic insulators of 3d metals, HSE06 missed the measured gap, mostly an edge of absorption, by 0.7 eV on average, and was usually too wide.", "The remaining notes are on the crystal's structure and ground state.", "r²SCAN can choose the wrong magnetic order, or give one to a crystal that really has none."], "caution": "The crystal's structure or ground state is in some doubt; see the notes after the results.", "structure": {"cell": {"a": 7.103, "b": 7.195, "c": 10.174}, "sites": [["Mg", "4c", 0.25, 0.25, 0.25], ["Al", "4e", 0, 0.25, 0.6363], ["Cr", "4a", 0, 0, 0], ["S", "8h", 0, 0.0055, 0.2375], ["S", "8i", 0.2357, 0.25, 0.9989]], "relaxed_in": "r²SCAN", "starting_structure": "a calculated one from the Alexandria database"}, "values": {"refractive_index_at_long_wavelengths": 2.49, "electronic_permittivity": 6.19, "refractive_index_at_589_nm": 2.69, "refractive_index_at_589_nm_by_polarisation": {"along a": 2.68, "along b": 2.7, "along c": 2.7}, "birefringence_at_long_wavelengths": 0.036, "birefringence_at_589_nm": 0.02, "abbe_number": null, "onset_of_direct_absorption_at_1_per_μm_eV": 2.6, "onset_above_band_gap_eV": 0.39, "onset_of_direct_absorption_at_10_per_μm_eV": 2.99, "direct_absorption_at_589_nm_per_μm": 0, "efficiency_of_an_ideal_solar_cell_0.5_μm_thick_by_direct_absorption_percent": 8.9}, "ground_state": {"method": "r²SCAN", "program": "dft", "energy_above_hull_meV_per_atom": 35, "magnetic_order": "antiferromagnetic"}, "notes_on_the_results": {"notes": ["Every transition is moved up by 0.72 eV, which makes the least direct gap 2.47 eV, as in HSE06. The band gap in HSE06 is 2.21 eV, and without phonons nothing is absorbed between the two.", "The transition across r²SCAN's least direct gap is weak: its Kane energy 2|p|²/m is 0.02 eV, as a mean over polarisations (0.05 along a, 0.00 along b and 0.00 along c). That is summed over the 2 transitions within about 0.03 eV of the lowest. The first transition at that point whose mean Kane energy is 1 eV or more lies 1.17 eV higher.", "Some polarisation reaches 1 per μm at 2.58 eV, and at 2.76 eV all of them do, a spread of 0.18 eV. By axis, it is first reached at 2.58 eV along a, 2.76 eV along b and 2.65 eV along c.", "Up to 9 eV, the mean ε₂, smoothed by 0.1 eV, has peaks of 5.7 at 4.2 eV and 6.1 at 5.0 eV.", "The mean index rises by 0.2675 from 656 to 486 nm, for an Abbe number of 6.3, which doesn't count, since the crystal absorbs at or near those wavelengths.", "Sunlight (AM1.5G) offers 10.5 mA/cm² above the band gap of 2.21 eV, of which a film 500 nm thick on a mirror, with no reflection at its front, absorbs 5.1 by direct transitions. With only the radiative loss of a perfect absorber with that gap, a film's efficiency would be 8.9%.", "The remaining notes are on the crystal's structure and ground state.", "Another structure of this formula, one from the Materials Project in space group Imma too but with its atoms arranged differently, lies 29 meV per atom below the crystal.", "Without a U, the gap in r²SCAN of a compound with moments on an open d shell can be several times too narrow."]}, "run_times": {"this_property": ["HSE06 single point with band energies (28 atoms, 18 k-points, bands at 7 k-points, spin-polarised): 76 s on 16 vCPUs (AMD EPYC).", "r²SCAN single point with independent-particle optics (28 atoms, 72 k-points, 224 bands, k·p interpolation between the k-points, spin-polarised): 99 s on 16 vCPUs (AMD EPYC).", "r²SCAN single point with independent-particle optics (28 atoms, 72 k-points, 1 k-point for the optics, 64 empty bands, spin-polarised): 67 s on 16 vCPUs (AMD EPYC).", "Together these used 65 vCPU-minutes."]}}